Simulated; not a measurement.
{"formula": "Ag2AuSiS4", "space_group": "I-42m", "property": "surface energy and work function", "of": {"face": "(1 0 1)", "termination": "half a plane of Au, with S at 0.84 Å beneath it as cut"}, "method": {"name": "r²SCAN on a slab", "program": "dft"}, "notes": ["The cut leaves half of one plane on each side, and a face that ends in a whole plane can have very different values.", "The cut breaks 5.8 Ag–S (2.53 Å) and 5.8 Au–S (2.50 Å) bonds per nm², for the two new faces together.", "The slab is bare and stoichiometric. A learned potential (PET-OMat) chose its cut and starting positions, from which r²SCAN relaxed it.", "The values leave out spin–orbit coupling."], "caution": "Some of these results are doubtful; see the notes after them.", "structure": {"cell": {"a": 5.549, "c": 11.182}, "sites": [["Ag", "4d", 0, 0.5, 0.25], ["Au", "2a", 0, 0, 0], ["Si", "2b", 0, 0, 0.5], ["S", "8i", 0.2224, 0.2224, 0.3908]], "relaxed_in": "r²SCAN", "starting_structure": "a calculated one from the Alexandria database", "slab": {"atoms": 48, "thickness_A": 14.9, "surface_cell": {"a": 5.55, "b": 12.48, "gamma": 90.0}}}, "values": {"surface_energy_J_per_m2": null, "work_function_eV": null}, "ground_state": {"method": "r²SCAN", "program": "dft", "energy_above_hull_meV_per_atom": 92, "magnetic_order": "none"}, "notes_on_the_results": {"notes": ["More than 3.5 Å below the face, neighbouring atoms move 0.5 Å against each other as the slab relaxes, so it may no longer be a piece of this crystal. So its figures are unreliable, and none is given as a value."], "on_the_method": {"known_error": "None applies, since it gives no value."}}, "run_times": {"this_property": ["The learned potential PET-OMat, first guess at the structure, which DFT may not use (8 atoms): 10 s on 4 vCPUs (AMD EPYC).", "The learned potential PET-OMat, screening and relaxations of candidate slabs, 3 runs (at most 112 atoms): from 51 s (1 face) to 4.6 min (12 faces) on 16 vCPUs (Intel Xeon), summing to 6.5 min.", "r²SCAN relaxation in a fixed cell, 6 runs (cell with vacuum): from 36 s (24 atoms, 49 k-points, 5 steps) to 2.4 min (48 atoms, 21 k-points, 15 steps) on 16 vCPUs, summing to 7.6 min.", "r²SCAN single point, 8 runs: from 32 s (24 atoms, 80 k-points, cell with vacuum) to 2.5 min (16 atoms, 672 k-points) on 16 vCPUs, summing to 9.2 min.", "r²SCAN single point, 3 runs (8 atoms): from 2.5 min (1,088 k-points) to 4.2 min (1,120 k-points) on 4 vCPUs (Intel Xeon), summing to 9.4 min.", "Together these used 6.9 vCPU-hours.", "These runs were for 6 cuts of its faces together."]}}